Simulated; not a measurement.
{"formula": "MnInO3", "space_group": "P6_3cm", "property": "a calculation that gave no result", "of": {"calculation": "magnetocrystalline anisotropy", "settings": {"functional": "r2SCAN", "self-consistent": false}}, "method": {"name": "magnetocrystalline anisotropy, for the crystal as relaxed in r²SCAN+U (U = 1.7 eV on Mn)", "program": "dft"}, "notes": ["The remaining notes are on the crystal's structure and ground state.", "In our tests on oxides, the gap in r²SCAN with a U missed measured ones by 0.5 eV on average, and was about as often too wide as too narrow.", "r²SCAN+U can choose the wrong magnetic order, or give one to a crystal that really has none."], "structure": {"cell": {"a": 5.912, "c": 11.477}, "sites": [["Mn", "6c", 0.3347, 0, 0], ["In", "2a", 0, 0, 0.228], ["In", "4b", "1/3", "2/3", 0.2634], ["O", "2a", 0, 0, 0.026], ["O", "4b", "1/3", "2/3", 0.4831], ["O", "6c", 0.3097, 0, 0.8348], ["O", "6c", 0.3591, 0, 0.1646]], "relaxed_in": "r²SCAN+U (U = 1.7 eV on Mn)", "starting_structure": "a calculated one from the Materials Project"}, "ground_state": {"method": "r²SCAN+U", "program": "dft", "energy_above_hull_meV_per_atom": 0, "magnetic_order": "ferrimagnetic"}, "notes_on_the_results": {"notes": ["The anisotropy is not settled, since the spins' response to spin–orbit coupling comes out unstable. An unstable response may be the method's fault, or the calculated collinear order may be no minimum.", "The remaining notes are on the crystal's structure and ground state.", "The crystal's relaxation began in space group P-3c1 with 30 atoms in the primitive cell, and didn't keep that symmetry."]}, "run_times": {"this_calculation": ["r²SCAN single point with force-theorem magnetic anisotropy, stopped by an error, 3 runs (30 atoms, 30 k-points, spin-polarised): 82 s to 2.5 min each on 16 vCPUs (AMD EPYC), summing to 5.8 min."]}}